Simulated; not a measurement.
{"formula": "Hf4Ga2CN", "space_group": "P-3m1", "property": "orbital make-up of the electronic states", "method": {"name": "r²SCAN, with Löwdin's projections of the states", "program": "our DFT code", "known_error": "In our tests on 61 crystals, our DFT code and VASP agreed within 0.05 eV on a centre and 1 point on a share nine times in ten, but another choice of orbitals often changes a share by 10 to 60% of itself, and typically moves a centre by 0.1 eV, or by 0.3 for an early metal's d and 0.7 for a metal's p."}, "notes": ["Our DFT code projects the states on free atoms' orbitals, made orthogonal by Löwdin's method, and our own script averages over energy, so counts and shares are approximate.", "A shell's centre is the mean energy of the middle 80% of its filled states, over all its element's atoms, and its marks are the means around their 10% and 90% points. Its count includes its share of the bonds, so a formally empty shell has one too.", "What a shell has below the lowest energy that is counted, as in the 2s bands of N, O and F, is left out, so its count can be short.", "Energies are from the Fermi level, and states are counted down to −12 eV, or −17 for Ga 4s. A shell may have gaps between its marks, so its centre is a mean and needn't be a level. Weight in a distant band can pull a mark far out, and the centre too.", "Densities of states are of both spins, and are converged to about 5%, except beside narrow peaks and in dips. Those at the Fermi level are averaged over about 0.1 eV, so beside a steep edge they take in its tail.", "The rest of the states lies in shells that aren't named, such as most elements' outer s, or in no orbital, as between the atoms. Most metals' empty p shells aren't projected on, so their neighbours' counts and shares take in part of that weight.", "These states are calculated without spin–orbit coupling, which would split Hf 5d."], "values": {"filled_shells": {"Hf 5d": {"electrons_per_atom": 2.8, "centre_eV": -3.03, "lower_mark_eV": -7.2, "upper_mark_eV": -0.6}, "Ga 4s": {"electrons_per_atom": 1.2, "centre_eV": -6.26, "lower_mark_eV": -8.6, "upper_mark_eV": -3.2}, "Ga 4p": {"electrons_per_atom": 2.2, "centre_eV": -2.56, "lower_mark_eV": -6.8, "upper_mark_eV": -1.0}, "C 2p": {"electrons_per_atom": 3.3, "centre_eV": -3.55, "lower_mark_eV": -5.2, "upper_mark_eV": -2.2}, "N 2p": {"electrons_per_atom": 4.0, "centre_eV": -5.91, "lower_mark_eV": -7.2, "upper_mark_eV": -4.6}}, "states_at_the_fermi_level_per_eV_per_atom": 0.33, "mean_states_per_eV_per_atom_in_ranges_from_the_fermi_level": {"−1.5 to 0 eV": 0.39, "−0.3 to 0 eV": 0.29, "0 to 0.3 eV": 0.33, "0 to 1.5 eV": 0.35}, "shares_at_the_fermi_level_percent": {"Hf 5d": 79, "Ga 4p": 11, "C 2p": 1, "N 2p": 1, "Ga 4s": 1, "the rest": 6}, "states_at_the_fermi_level_per_eV_per_atom_of_its_element": {"Hf 5d": 0.53, "Ga 4s": 0.016, "Ga 4p": 0.15, "C 2p": 0.039, "N 2p": 0.032}}, "structure": {"cell": {"a": 3.251, "c": 13.799}, "sites": [["Hf", "2d", "1/3", "2/3", 0.0908], ["Hf", "2d", "1/3", "2/3", 0.4105], ["Ga", "2d", "1/3", "2/3", 0.7482], ["C", "1a", 0, 0, 0], ["N", "1b", 0, 0, 0.5]], "relaxed_in": "r²SCAN", "starting_structure": "a calculated one from the Open Quantum Materials Database"}, "ground_state": {"method": "r²SCAN", "program": "our DFT code", "energy_above_hull_meV_per_atom": 56, "magnetic_order": "none"}, "notes_on_the_results": {"notes": ["Within 1.5 eV of the Fermi level the density of states, per eV and atom and averaged over about 0.1 eV, is highest (0.70) at −1.40 eV. It stays above half of that from −2.98 to −0.73 eV, which reaches beyond those 1.5 eV. Within 1.5 eV of the Fermi level it is lowest (0.25) at +0.40 eV."]}, "run_times": {"this_property": ["Our DFT code, r²SCAN single point with density of states (8 atoms, 507 k-points, 2,645-point k-mesh for the density of states): 18 s on 16 vCPUs (AMD EPYC)."]}}